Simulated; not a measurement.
{"formula": "Hf6CoGe2", "space_group": "P-62m", "property": "optical response and colour of a metal", "method": {"name": "r²SCAN", "program": "dft", "known_error": "In our tests on 21 metals, its reflectance near 633 nm missed the measured one by 4 percentage points in the median, but by 19 to 28 in copper, TiN and AuAl₂, and in an earlier test by 38 in VN."}, "notes": ["The spectrum is that of independent particles, without local fields or spin–orbit coupling. The free electrons' damping isn't calculated, but taken as 0.1 eV. The transitions between bands are smeared by 0.1 eV, and their lifetimes, which would smooth peaks and dips, are left out.", "A reflectance is a flat surface's at normal incidence, and the colour is that of its mirror reflection in daylight. They and ε are means over polarisations. The film is free-standing and has that mean ε, and the sunlight is AM1.5G. The sphere is far smaller than the wavelength, and a value for a range is a mean over photon energy.", "The lowest plasmon is taken as the first energy at which ε₁ rises through zero with an ε₂ under 2, or under 5 if that zero is sharp. The strongest peak of energy loss can lie far higher. Over 8 eV ε₁ often grazes zero, so the plasmon can be many eV wide, and another zero could have counted. Its energy hasn't been tested against measurement.", "The remaining notes are on the crystal's structure and ground state.", "r²SCAN puts the magnetic metals Cr, Fe and Co too low in energy beside many of their compounds, so one that has been made can seem unstable, most of all where that element is among its competing phases."], "structure": {"cell": {"a": 7.527, "c": 3.453}, "sites": [["Hf", "3f", 0.4059, 0, 0], ["Hf", "3g", 0.7525, 0, 0.5], ["Co", "1a", 0, 0, 0], ["Ge", "2d", "1/3", "2/3", 0.5]], "relaxed_in": "r²SCAN", "starting_structure": "a calculated one from the Alexandria database"}, "values": {"unscreened_plasma_energy_of_free_electrons_eV": 3.56, "least_unscreened_plasma_energy_over_polarisations_eV": 2.28, "polarisation_of_plasmon_and_onset": "along c", "lowest_plasmon_eV": 18.45, "interband_onset_eV": null, "reflectance_percent": {"450 nm": 48, "550 nm": 49, "633 nm": 55, "650 nm": 55}, "permittivity_at_633_nm": {"ε1": 0.21, "ε2": 21}, "interband_ε2": {"0.5 eV": 63, "0.75 eV": 42, "1 eV": 26, "1.25 eV": 22, "1.5 eV": 23, "2 eV": 20, "3 eV": 15, "5 eV": 8.6}, "colour_CIELAB": {"L*": 77, "a*": 2, "b*": 2, "C*": 3}, "sunlight_absorbed_by_an_opaque_piece_percent": 44, "daylight_through_a_10_nm_film_percent": 25, "width_of_hyperbolic_range_eV": 0.0, "absorption_of_a_small_sphere_in_water_um2_per_um3": {"400 to 700 nm": 15, "700 to 1350 nm": 5.1}, "mean_interband_ε2_from_800_to_2500_nm": 32}, "ground_state": {"method": "r²SCAN", "program": "dft", "energy_above_hull_meV_per_atom": 51, "magnetic_order": "none"}, "notes_on_the_results": {"notes": ["The free electrons' plasma energy is 3.56 eV (2.3 across c and 5.3 along c). The plasmon is given for light polarised along c, where the crystal conducts best. That polarisation's ε₁ first rises through zero at 3.29 eV, but with an ε₂ of 9.6 that is too damped to count as a plasmon. The lowest zero that is sharp, or has little loss, is the plasmon at 18.45 eV.", "For light polarised along c, the ε₂ of the transitions between bands is already over 1 at 0.3 eV, the lowest energy that is looked at, so no onset is given. A clear window, in which it stays under 1 just above the plasmon, is looked for only where the plasmon lies under 5 eV.", "At 633 nm, by axis, ε is 2.5 + 20i across c and −4.4 + 23i along c. Depending on the polarisation, it reflects 52% across c and 60% along c, a contrast of 8 points.", "The absorption of a small sphere of it in water has no strong, clear peak between 0.5 and 5 eV, but rises to 51 μm² per μm³ by 5 eV. The sphere's plasmon needs ε₁ near −3.5 and a small ε₂.", "From 1.00 eV to 3.28 eV, ε₁ is negative for one polarisation and positive for another, and that is the widest of several such stretches. But to count as hyperbolic it has to be larger in size than ε₂ in both, and no such range is 0.05 eV wide. Within that stretch it comes nearest at 1.19 eV, where ε is 8.8 + 21i across c and −9.7 + 22i along c."]}, "run_times": {"this_property": ["r²SCAN single point with independent-particle optics (9 atoms, 468 k-points, 189 bands, k·p interpolation between the k-points): 3.7 min on 4 vCPUs (Intel Xeon)."]}}